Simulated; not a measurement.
{"series": "on α-cristobalite SiO₂(101) with 4.9 single silanols per nm²: first TaL₅ binds at O–H and loses L as HL; and in this step H₂O₂ replaces the grafted group's L with OOH, releasing HL", "what_changes": "the ligand L", "about": "These values are gathered from the members' own records, and the series may have further members that aren't given here. A pair of members is compared in the methods that have both. The methods disagree on it if two put it in opposite orders, each by more than any stated margin, and it's otherwise too close to tell if one is within that margin. Signs are counted likewise. A percentage is null where the mean size is within the margin. Agreement between methods doesn't show that they're right.", "quantities": [{"quantity": "the adsorption energy, in eV", "methods_and_checks": [{"for": ["Cl"], "about": "Plane-wave PAW DFT on slabs in VASP 6.6.1, with no zero-point terms. A learned potential proposed the structures, r²SCAN+rVV10 converged them, and any other method is a single point on those. This sort of step missed our check against measurements. Against 4 measured apparent activation energies, of silanes with silica's OH and of water with Al–CH₃, with zero-point terms added, r²SCAN+rVV10 was off by 0.27 eV on average (31% of their mean size), and too low in 2. On the same structures the error was 0.26 eV (30%) in HSE06-D3(BJ), 0.28 eV (33%) in rev-vdW-DF2, 0.48 eV (56%) in RPBE. Of 5 differences over 0.3 eV between those cases, r²SCAN+rVV10 had the right sign in 3, and was off by 0.45 eV (55%) on average. One reference was measured in supercritical CO₂, and one is our slope through two measured rates. No barrier of a metal precursor, or on a nitride, was checked. As a rough test of energies, one molecule's ligand exchanges in r²SCAN+rVV10 released this share of a whole cycle's measured heat, which includes the film's condensation: 72% for Al₂O₃. These checks, and any counts of repeated searches, are from calculations in our DFT code, another code. On our DFT code's structures for 81 cases, VASP's barriers and energies differed from that code's by a mean 0.016 eV in r²SCAN+rVV10 (1.4% of their mean size), by 0.009 eV or less in HSE06-D3(BJ) and RPBE (under 1%), and by 0.031 eV in rev-vdW-DF2 (3%). In the 38 quickest of 64 cases that were repeated whole, r²SCAN+rVV10's values differed by a median 0.013 eV (1%). But three of those searches ended with another path or site, and had values up to fourfold, or 1.5 eV, apart. RPBE has no dispersion term, so can put a state that dispersion binds, as it does a large adsorbed molecule, far too high. The methods' agreement is therefore also counted without it."}, {"for": ["NMe₂"], "about": "Plane-wave PAW DFT on slabs in VASP 6.6.1, with no zero-point terms. A learned potential proposed the structures, r²SCAN+rVV10 converged them, and any other method is a single point on those. This sort of step missed our check against measurements. Against 4 measured apparent activation energies, of silanes with silica's OH and of water with Al–CH₃, with zero-point terms added, r²SCAN+rVV10 was off by 0.27 eV on average (31% of their mean size), and too low in 2. On the same structures the error was 0.26 eV (30%) in HSE06-D3(BJ), 0.28 eV (33%) in rev-vdW-DF2, 0.48 eV (56%) in RPBE. Of 5 differences over 0.3 eV between those cases, r²SCAN+rVV10 had the right sign in 3, and was off by 0.45 eV (55%) on average. One reference was measured in supercritical CO₂, and one is our slope through two measured rates. No barrier of a metal precursor, or on a nitride, was checked. As a rough test of energies, one molecule's ligand exchanges in r²SCAN+rVV10 released this share of a whole cycle's measured heat, which includes the film's condensation: 72% for Al₂O₃. These checks, and any counts of repeated searches, are from calculations in our DFT code, another code. On our DFT code's structures for 81 cases, VASP's barriers and energies differed from that code's by a mean 0.016 eV in r²SCAN+rVV10 (1.4% of their mean size), by 0.009 eV or less in HSE06-D3(BJ) and RPBE (under 1%), and by 0.031 eV in rev-vdW-DF2 (3%). In the 38 quickest of 64 cases that were repeated whole, r²SCAN+rVV10's values differed by a median 0.013 eV (1%). But three of those searches ended with another path or site, and had values up to fourfold, or 1.5 eV, apart. RPBE has no dispersion term, so can put a state that dispersion binds, as it does a large adsorbed molecule, far too high. The methods' agreement is therefore also counted without it. A value “on a cluster” is a hybrid's on the slab, corrected to the named method on a cluster that is cut from it, and so isn't independent of that hybrid's."}], "members": [{"member": "Cl", "note": "Its own record lists a doubt. In its adsorbed state a bond of the surface's own has already changed. Its path starts with one bond already parted, for which no saddle was located. Its largest rise ends at a product far above its lowest.", "r²SCAN+rVV10": -1.2, "HSE06-D3(BJ)": -1.11, "rev-vdW-DF2": -1.1, "RPBE": -0.67}, {"member": "NMe₂", "note": "Its own record lists a doubt.", "r²SCAN+rVV10": -0.8, "HSE06-D3(BJ)": -0.73, "rev-vdW-DF2": -0.73, "RPBE": -0.21, "ωB97M-V on a cluster": -0.72}], "agreement": {"margin": 0.03, "all methods but RPBE and ωB97M-V on a cluster": {"on_each_member's_sign": {"agree": 2, "disagree": 0}, "on_each_pair's_order": {"agree": 1, "disagree": 0}}, "all methods": {"on_each_member's_sign": {"agree": 2, "disagree": 0}, "on_each_pair's_order": {"agree": 1, "disagree": 0}}, "HSE06-D3(BJ) against r²SCAN+rVV10": {"on_each_member's_sign": {"agree": 2, "disagree": 0}, "on_each_pair's_order": {"agree": 1, "disagree": 0}, "mean_difference": 0.08, "mean_absolute_difference_as_percent_of_the_mean_size": 8.0, "mean_absolute_difference_in_changes_between_members_as_percent_of_their_mean_size": 5.0}, "rev-vdW-DF2 against r²SCAN+rVV10": {"on_each_member's_sign": {"agree": 2, "disagree": 0}, "on_each_pair's_order": {"agree": 1, "disagree": 0}, "mean_difference": 0.085, "mean_absolute_difference_as_percent_of_the_mean_size": 8.5, "mean_absolute_difference_in_changes_between_members_as_percent_of_their_mean_size": 7.5}, "RPBE against r²SCAN+rVV10": {"on_each_member's_sign": {"agree": 2, "disagree": 0}, "on_each_pair's_order": {"agree": 1, "disagree": 0}, "mean_difference": 0.56, "mean_absolute_difference_as_percent_of_the_mean_size": 56.0, "mean_absolute_difference_in_changes_between_members_as_percent_of_their_mean_size": 15.0}}}, {"quantity": "the reaction energy, in eV", "methods_and_checks": [{"for": ["Cl"], "about": "Plane-wave PAW DFT on slabs in VASP 6.6.1, with no zero-point terms. A learned potential proposed the structures, r²SCAN+rVV10 converged them, and any other method is a single point on those. This sort of step missed our check against measurements. Against 4 measured apparent activation energies, of silanes with silica's OH and of water with Al–CH₃, with zero-point terms added, r²SCAN+rVV10 was off by 0.27 eV on average (31% of their mean size), and too low in 2. On the same structures the error was 0.26 eV (30%) in HSE06-D3(BJ), 0.28 eV (33%) in rev-vdW-DF2, 0.48 eV (56%) in RPBE. Of 5 differences over 0.3 eV between those cases, r²SCAN+rVV10 had the right sign in 3, and was off by 0.45 eV (55%) on average. One reference was measured in supercritical CO₂, and one is our slope through two measured rates. No barrier of a metal precursor, or on a nitride, was checked. As a rough test of energies, one molecule's ligand exchanges in r²SCAN+rVV10 released this share of a whole cycle's measured heat, which includes the film's condensation: 72% for Al₂O₃. These checks, and any counts of repeated searches, are from calculations in our DFT code, another code. On our DFT code's structures for 81 cases, VASP's barriers and energies differed from that code's by a mean 0.016 eV in r²SCAN+rVV10 (1.4% of their mean size), by 0.009 eV or less in HSE06-D3(BJ) and RPBE (under 1%), and by 0.031 eV in rev-vdW-DF2 (3%). In the 38 quickest of 64 cases that were repeated whole, r²SCAN+rVV10's values differed by a median 0.013 eV (1%). But three of those searches ended with another path or site, and had values up to fourfold, or 1.5 eV, apart. RPBE has no dispersion term, so can put a state that dispersion binds, as it does a large adsorbed molecule, far too high. The methods' agreement is therefore also counted without it."}, {"for": ["NMe₂"], "about": "Plane-wave PAW DFT on slabs in VASP 6.6.1, with no zero-point terms. A learned potential proposed the structures, r²SCAN+rVV10 converged them, and any other method is a single point on those. This sort of step missed our check against measurements. Against 4 measured apparent activation energies, of silanes with silica's OH and of water with Al–CH₃, with zero-point terms added, r²SCAN+rVV10 was off by 0.27 eV on average (31% of their mean size), and too low in 2. On the same structures the error was 0.26 eV (30%) in HSE06-D3(BJ), 0.28 eV (33%) in rev-vdW-DF2, 0.48 eV (56%) in RPBE. Of 5 differences over 0.3 eV between those cases, r²SCAN+rVV10 had the right sign in 3, and was off by 0.45 eV (55%) on average. One reference was measured in supercritical CO₂, and one is our slope through two measured rates. No barrier of a metal precursor, or on a nitride, was checked. As a rough test of energies, one molecule's ligand exchanges in r²SCAN+rVV10 released this share of a whole cycle's measured heat, which includes the film's condensation: 72% for Al₂O₃. These checks, and any counts of repeated searches, are from calculations in our DFT code, another code. On our DFT code's structures for 81 cases, VASP's barriers and energies differed from that code's by a mean 0.016 eV in r²SCAN+rVV10 (1.4% of their mean size), by 0.009 eV or less in HSE06-D3(BJ) and RPBE (under 1%), and by 0.031 eV in rev-vdW-DF2 (3%). In the 38 quickest of 64 cases that were repeated whole, r²SCAN+rVV10's values differed by a median 0.013 eV (1%). But three of those searches ended with another path or site, and had values up to fourfold, or 1.5 eV, apart. RPBE has no dispersion term, so can put a state that dispersion binds, as it does a large adsorbed molecule, far too high. The methods' agreement is therefore also counted without it. A value “on a cluster” is a hybrid's on the slab, corrected to the named method on a cluster that is cut from it, and so isn't independent of that hybrid's."}], "members": [{"member": "Cl", "note": "Its own record lists a doubt. Its largest rise ends at a product far above its lowest.", "r²SCAN+rVV10": -0.45, "HSE06-D3(BJ)": -0.26, "rev-vdW-DF2": -0.38, "RPBE": -0.24}, {"member": "NMe₂", "note": "Its own record lists a doubt.", "r²SCAN+rVV10": -0.93, "HSE06-D3(BJ)": -0.76, "rev-vdW-DF2": -0.84, "RPBE": -1.17}], "agreement": {"margin": 0.03, "all methods but RPBE": {"on_each_member's_sign": {"agree": 2, "disagree": 0}, "on_each_pair's_order": {"agree": 1, "disagree": 0}}, "all methods": {"on_each_member's_sign": {"agree": 2, "disagree": 0}, "on_each_pair's_order": {"agree": 1, "disagree": 0}}, "HSE06-D3(BJ) against r²SCAN+rVV10": {"on_each_member's_sign": {"agree": 2, "disagree": 0}, "on_each_pair's_order": {"agree": 1, "disagree": 0}, "mean_difference": 0.18, "mean_absolute_difference_as_percent_of_the_mean_size": 26.1, "mean_absolute_difference_in_changes_between_members_as_percent_of_their_mean_size": 4.2}, "rev-vdW-DF2 against r²SCAN+rVV10": {"on_each_member's_sign": {"agree": 2, "disagree": 0}, "on_each_pair's_order": {"agree": 1, "disagree": 0}, "mean_difference": 0.08, "mean_absolute_difference_as_percent_of_the_mean_size": 11.6, "mean_absolute_difference_in_changes_between_members_as_percent_of_their_mean_size": 4.2}, "RPBE against r²SCAN+rVV10": {"on_each_member's_sign": {"agree": 2, "disagree": 0}, "on_each_pair's_order": {"agree": 1, "disagree": 0}, "mean_difference": -0.015, "mean_absolute_difference_as_percent_of_the_mean_size": 32.6, "mean_absolute_difference_in_changes_between_members_as_percent_of_their_mean_size": 93.7}}}]}